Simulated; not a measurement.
{"material": "amorphous SiO₂/largely crystalline HfO₂ with an oxide layer of 50% Al and 50% P", "family": "dipole layers between amorphous silica and largely crystalline hafnia", "design": {"dopant": "P", "codopant": "Al", "share": 50}, "added_cations_1e14_per_cm2": {"Al": 3.63, "P": 3.63}, "method": "Learned potentials made this structure. NEP89 quenched the two films, and PET-MAD relaxed them, and then, with every mass set to 25 u, melted the middle of the stack at 5000 K, held it at 3200 K for 4.5 ps, cooled it to 1400 K in 9 ps and then to 100 K, and relaxed it. r²SCAN at 500 eV (PAW, Γ point, dipole correction) then relaxed it for up to 12 steps, towards 0.12 eV/Å. Atoms tagged 0 stayed where the potentials put them, and those tagged 2 moved as one body. The undoped stacks' and crystalline oxides' values were calculated beforehand in the DFT code, with the same PAW files. A threshold shift is the vacuum step of a blank, which is the same stack with a layer of HfO₂, less this stack's. In trials with P alone, no chain of bonds joined the silica to the hafnia in 3 of 16 cells. The shift of such a cell is that of two separate faces with the oxide between them, and not of a bonded gate stack.", "check_against_measurements": "This method missed its check: for six elements, differences between mean shifts were 0.32 V off, where 0.25 was allowed and predicting no change gives 0.44. That supports a large change's direction, and not its size. The other quantities are unchecked. Measured with Al alone, in other stacks: +40 mV for each 10¹⁴/cm² (Suarez-Segovia et al., IEEE Electron Device Letters), and +0.12 V for 0.56 nm of its oxide (Zheng et al., IEEE Transactions on Electron Devices, 2022). No measured shift was compared for P.", "limits": "There is no silicon channel, gate metal or fixed charge, and the layer was put at the interface by hand. The potentials have no explicit long-range electrostatics. PET-MAD's energies favour large dipoles more than r²SCAN's do, so it probably exaggerates differences between layers. The slab's free faces can set its gap. The melt's height is fixed by an assumed volume for each oxide, which the added thickness mostly repeats.", "note": "This is one small glass. Its step scatters from glass to glass by 0.6 to 1.2 V, depending on the layer, so only the mean of many is a prediction. A state's shares are as the DFT code divides it among the atoms, and another division would give other shares.", "zero_of_the_shifts": "The blank only adds HfO₂ to HfO₂, which should shift nothing, yet its vacuum step lies 0.26 ± 0.05 V from that of the stack with no layer, for an unknown cause. So the zero of these shifts is unsure by about that much, and those from the blank were mostly more negative than the measured ones. This layer's mean shift is negative from the blank and positive from the stack with no layer, so the calculation doesn't show which way it moves a threshold.", "threshold_shift_of_all_cells_V": {"mean": -0.025, "standard_error": 0.11, "cells": 124, "mean_from_the_stack_with_no_layer": 0.246}, "r2SCAN": {"vacuum_step_hafnia_less_silica_eV": -3.395, "slab_gap_eV": 2.935, "highest_filled_state_shares": {"O": 0.96, "Si": 0.03, "Hf": 0.0, "Al": 0.01, "P": 0.0}, "lowest_empty_state_shares": {"O": 0.37, "Si": 0.0, "Hf": 0.63, "Al": 0.0, "P": 0.0}, "threshold_shift_V": 2.099, "largest_force_left_eV_per_angstrom": 0.041, "dopants": {"Al": {"effective_coordination_number": 3.81, "oxygen_bond_angstrom": 1.762, "share_of_its_oxygens_on_Si": 0.44, "share_of_its_oxygens_on_Hf": 0.31}, "P": {"effective_coordination_number": 3.93, "oxygen_bond_angstrom": 1.54, "share_of_its_oxygens_on_Si": 0.12, "share_of_its_oxygens_on_Hf": 0.56}}, "Si_O_Si_bridges": 42, "oxygens_on_one_Si": 12, "O_O_bonds": 0}, "structure_from_the_learned_potentials": {"cell_angstrom": [10.5, 10.5, 29.0], "elements": "O O Si O O O O Si O O O Si O O O Si O Si Si O O O O O O O Si O Si Si O O O Si O O Si O Si O Si O O O O Si O O Si O Si O O O O Si O O Si O O Si Si O O Si Si O Si Si O O O O Hf O O O O O O O O O Hf Hf O Hf Hf O O Hf O Hf O O O Hf O Hf Hf O O O O O O Hf Hf O O O Hf Hf O O Hf O Hf O O Hf O O O Hf O O O O Hf Hf O Hf O O O Hf O O O O Hf Hf Al P O O O O P O Al O O Al O P O O O O O O O Al P O", "tags": "100010011000011001001011001001101010111110011001111100111000010011110011221211122212221211122112112121212221221112121211222212211112221121112121111111111111111111111111", "positions_angstrom": [[6.52, 9.057, 9.666], [10.329, 9.98, 5.244], [3.38, 1.358, 5.947], [6.757, 5.049, 8.141], [0.359, 0.718, 12.012], [6.169, 8.656, 5.444], [4.841, 9.188, 7.626], [4.149, 7.247, 10.584], [6.008, 5.131, 13.26], [3.032, 5.545, 5.019], [8.821, 7.913, 5.32], [7.364, 7.682, 5.987], [7.902, 3.769, 6.172], [8.765, 7.522, 9.909], [3.044, 2.187, 10.195], [0.332, 0.782, 6.062], [10.494, 8.426, 7.352], [4.125, 2.076, 8.985], [10.331, 9.633, 8.441], [9.469, 2.91, 8.168], [9.022, 4.955, 9.904], [4.723, 3.605, 8.768], [4.541, 6.222, 9.328], [5.069, 0.768, 9.372], [10.488, 4.592, 6.464], [1.016, 7.548, 5.053], [10.024, 3.797, 9.426], [3.54, 8.05, 5.681], [9.413, 3.357, 6.607], [6.423, 5.874, 11.889], [3.8, 8.552, 15.808], [0.295, 0.471, 7.666], [8.703, 9.797, 11.637], [10.304, 8.426, 5.722], [5.437, 7.123, 11.6], [1.853, 0.997, 5.626], [10.437, 9.778, 11.482], [7.983, 6.233, 11.995], [3.148, 2.452, 11.808], [4.662, 3.365, 14.627], [4.991, 9.658, 16.267], [9.912, 2.078, 5.74], [6.963, 6.157, 5.683], [6.264, 4.804, 10.665], [0.886, 4.563, 8.93], [3.625, 4.202, 5.785], [1.872, 6.428, 7.184], [0.422, 9.534, 9.938], [7.863, 8.505, 8.991], [4.034, 8.801, 10.06], [5.542, 4.928, 9.233], [9.574, 2.681, 13.204], [3.558, 1.579, 7.554], [3.666, 2.724, 5.095], [3.708, 1.186, 12.609], [5.095, 9.642, 9.168], [1.689, 2.898, 12.395], [4.324, 0.111, 5.48], [2.386, 6.914, 5.7], [5.187, 4.408, 6.152], [7.48, 7.823, 7.586], [9.159, 6.247, 10.881], [4.714, 9.126, 6.025], [2.556, 3.998, 7.008], [0.081, 6.23, 11.608], [0.191, 2.323, 12.105], [5.393, 3.634, 13.219], [10.267, 2.781, 10.622], [6.7, 4.818, 6.529], [1.29, 4.928, 7.42], [9.983, 5.953, 18.616], [8.738, 9.816, 8.657], [6.4, 5.714, 23.917], [1.149, 8.468, 22.156], [1.246, 9.015, 19.526], [1.141, 5.741, 21.965], [2.99, 9.661, 20.289], [4.764, 10.208, 17.797], [6.462, 9.003, 16.195], [4.653, 8.47, 22.145], [4.652, 0.495, 21.96], [6.4, 0.464, 23.912], [9.577, 0.016, 16.147], [2.897, 5.716, 23.911], [9.902, 9.588, 22.454], [8.148, 1.751, 23.549], [3.331, 1.836, 19.795], [8.148, 7.0, 23.547], [1.232, 1.981, 19.983], [8.442, 2.963, 18.593], [0.244, 2.403, 16.525], [4.649, 1.753, 23.543], [4.648, 3.219, 22.154], [4.66, 0.3, 19.731], [5.956, 1.987, 20.018], [9.899, 8.153, 23.981], [6.439, 4.602, 20.283], [7.936, 1.482, 20.095], [6.397, 8.156, 23.968], [4.623, 3.544, 19.56], [4.649, 7.005, 23.538], [9.814, 9.087, 20.225], [6.397, 2.906, 23.978], [7.432, 5.428, 18.241], [1.145, 3.216, 22.154], [9.896, 5.711, 23.917], [8.155, 8.465, 22.156], [8.029, 8.8, 19.311], [9.894, 4.335, 22.447], [9.896, 2.904, 23.974], [4.91, 2.954, 17.75], [9.916, 4.39, 20.414], [10.389, 7.011, 16.951], [2.896, 4.336, 22.447], [8.154, 0.311, 18.484], [2.903, 8.155, 23.968], [1.106, 10.496, 16.556], [9.903, 0.463, 23.926], [4.111, 2.309, 16.109], [2.775, 4.289, 20.314], [2.897, 2.905, 23.974], [2.902, 9.588, 22.443], [8.155, 0.49, 21.969], [4.65, 5.74, 21.961], [6.264, 10.175, 12.406], [1.148, 1.752, 23.546], [2.904, 0.464, 23.91], [6.566, 2.535, 13.039], [1.793, 7.14, 19.441], [6.539, 9.915, 20.269], [8.828, 1.739, 17.014], [6.399, 4.337, 22.448], [8.146, 3.212, 22.154], [1.146, 7.002, 23.545], [0.432, 4.977, 16.46], [1.025, 8.64, 17.477], [8.147, 5.74, 21.965], [1.131, 5.4, 19.876], [7.819, 2.377, 15.585], [9.885, 1.714, 20.418], [1.145, 0.493, 21.965], [2.692, 1.016, 16.485], [6.406, 9.588, 22.443], [8.329, 8.979, 15.501], [8.048, 2.158, 13.84], [2.858, 8.585, 14.493], [1.096, 3.592, 18.483], [8.734, 8.188, 17.572], [6.693, 7.225, 19.723], [1.051, 0.46, 18.674], [1.093, 3.675, 16.886], [1.713, 9.536, 14.908], [4.77, 0.077, 13.305], [4.242, 3.625, 12.059], [7.718, 8.492, 13.601], [1.402, 7.164, 12.273], [0.583, 8.689, 12.408], [6.323, 5.817, 19.23], [2.237, 7.271, 14.049], [9.549, 7.452, 15.298], [2.492, 3.621, 16.359], [4.963, 0.415, 15.157], [4.899, 5.588, 18.768], [3.78, 9.122, 13.412], [8.166, 0.306, 13.901], [8.827, 4.645, 19.023], [7.683, 9.791, 12.802], [2.781, 6.879, 11.291]]}, "structure_after_r2SCAN": {"cell_angstrom": [10.5, 10.5, 29.0], "elements": "O O Si O O O O Si O O O Si O O O Si O Si Si O O O O O O O Si O Si Si O O O Si O O Si O Si O Si O O O O Si O O Si O Si O O O O Si O O Si O O Si Si O O Si Si O Si Si O O O O Hf O O O O O O O O O Hf Hf O Hf Hf O O Hf O Hf O O O Hf O Hf Hf O O O O O O Hf Hf O O O Hf Hf O O Hf O Hf O O Hf O O O Hf O O O O Hf Hf O Hf O O O Hf O O O O Hf Hf Al P O O O O P O Al O O Al O P O O O O O O O Al P O", "tags": "100010011000011001001011001001101010111110011001111100111000010011110011221211122212221211122112112121212221221112121211222212211112221121112121111111111111111111111111", "positions_angstrom": [[6.532, 9.032, 9.67], [10.329, 9.98, 5.244], [3.38, 1.358, 5.947], [6.757, 5.049, 8.141], [0.394, 0.651, 12.02], [6.169, 8.656, 5.444], [4.841, 9.188, 7.626], [4.15, 7.247, 10.534], [6.009, 5.107, 13.25], [3.032, 5.545, 5.019], [8.821, 7.913, 5.32], [7.364, 7.682, 5.987], [7.902, 3.769, 6.172], [8.768, 7.473, 9.888], [3.087, 2.132, 10.205], [0.332, 0.782, 6.062], [10.494, 8.426, 7.352], [4.153, 2.066, 8.969], [10.331, 9.633, 8.441], [9.469, 2.91, 8.168], [8.993, 4.877, 9.923], [4.723, 3.605, 8.768], [4.572, 6.244, 9.284], [5.115, 0.768, 9.357], [10.488, 4.592, 6.464], [1.016, 7.548, 5.053], [10.039, 3.768, 9.424], [3.54, 8.05, 5.681], [9.413, 3.357, 6.607], [6.4, 5.854, 11.869], [3.909, 8.287, 15.631], [0.295, 0.471, 7.666], [8.745, 9.75, 11.548], [10.304, 8.426, 5.722], [5.405, 7.098, 11.596], [1.853, 0.997, 5.626], [10.481, 9.723, 11.449], [7.959, 6.205, 11.968], [3.189, 2.381, 11.809], [4.88, 3.207, 14.622], [5.081, 9.392, 16.116], [9.912, 2.078, 5.74], [6.963, 6.157, 5.683], [6.226, 4.78, 10.661], [0.882, 4.564, 8.935], [3.625, 4.202, 5.785], [1.872, 6.428, 7.184], [0.471, 9.497, 9.917], [7.873, 8.483, 8.986], [4.054, 8.819, 10.07], [5.541, 4.927, 9.211], [9.644, 2.612, 13.202], [3.558, 1.579, 7.554], [3.666, 2.724, 5.095], [3.731, 1.111, 12.64], [5.12, 9.64, 9.153], [1.736, 2.818, 12.408], [4.324, 0.111, 5.48], [2.386, 6.914, 5.7], [5.187, 4.408, 6.152], [7.48, 7.823, 7.586], [9.135, 6.193, 10.854], [4.714, 9.126, 6.025], [2.556, 3.998, 7.008], [0.051, 6.154, 11.59], [0.243, 2.262, 12.081], [5.484, 3.577, 13.174], [10.325, 2.733, 10.607], [6.7, 4.818, 6.529], [1.29, 4.928, 7.42], [10.086, 5.686, 18.445], [8.748, 9.805, 8.696], [6.507, 5.385, 23.746], [1.257, 8.139, 21.985], [1.348, 8.736, 19.344], [1.249, 5.411, 21.794], [3.1, 9.343, 20.122], [4.84, 9.907, 17.65], [6.563, 8.767, 16.068], [4.761, 8.141, 21.973], [4.76, 0.166, 21.788], [6.507, 0.135, 23.741], [9.635, -0.238, 16.005], [3.005, 5.386, 23.74], [10.01, 9.259, 22.283], [8.255, 1.422, 23.378], [3.415, 1.528, 19.703], [8.256, 6.67, 23.375], [1.333, 1.731, 19.784], [8.575, 2.676, 18.47], [0.292, 2.157, 16.359], [4.757, 1.423, 23.372], [4.756, 2.889, 21.983], [4.76, -0.011, 19.57], [6.068, 1.679, 19.885], [10.007, 7.823, 23.81], [6.565, 4.291, 20.113], [8.066, 1.217, 19.943], [6.505, 7.826, 23.797], [4.728, 3.225, 19.425], [4.757, 6.676, 23.367], [9.916, 8.776, 20.053], [6.505, 2.576, 23.807], [7.542, 5.096, 18.05], [1.253, 2.886, 21.982], [10.004, 5.382, 23.746], [8.263, 8.136, 21.985], [8.127, 8.51, 19.128], [10.002, 4.005, 22.275], [10.004, 2.574, 23.803], [4.954, 2.581, 17.639], [10.046, 4.091, 20.236], [10.477, 6.758, 16.755], [3.003, 4.007, 22.275], [8.247, 0.024, 18.354], [3.01, 7.825, 23.796], [1.171, 10.253, 16.394], [10.01, 0.133, 23.754], [4.182, 2.045, 15.95], [2.873, 3.989, 20.151], [3.004, 2.575, 23.802], [3.01, 9.258, 22.271], [8.262, 0.16, 21.797], [4.758, 5.41, 21.79], [6.297, 10.112, 12.297], [1.255, 1.422, 23.374], [3.011, 0.134, 23.739], [6.685, 2.532, 12.901], [1.895, 6.861, 19.276], [6.604, 9.565, 20.11], [8.886, 1.475, 16.852], [6.507, 4.007, 22.277], [8.253, 2.882, 21.983], [1.254, 6.672, 23.374], [0.514, 4.728, 16.277], [1.119, 8.374, 17.31], [8.254, 5.41, 21.793], [1.247, 5.122, 19.689], [7.849, 2.202, 15.505], [10.01, 1.423, 20.318], [1.252, 0.164, 21.793], [2.751, 0.771, 16.404], [6.513, 9.258, 22.272], [8.412, 8.742, 15.325], [8.103, 2.067, 13.747], [2.948, 8.366, 14.341], [1.222, 3.335, 18.283], [8.816, 7.895, 17.397], [6.813, 6.894, 19.532], [1.133, 0.184, 18.532], [1.17, 3.419, 16.68], [1.821, 9.325, 14.78], [4.785, -0.087, 13.175], [4.27, 3.55, 12.094], [7.737, 8.4, 13.446], [1.389, 7.077, 12.18], [0.59, 8.614, 12.385], [6.44, 5.489, 19.042], [2.298, 7.064, 13.92], [9.668, 7.247, 15.106], [2.556, 3.354, 16.125], [5.029, 0.167, 15.035], [5.014, 5.253, 18.596], [3.826, 8.942, 13.249], [8.192, 0.214, 13.802], [8.954, 4.37, 18.849], [7.713, 9.728, 12.688], [2.76, 6.855, 11.184]]}, "run_times": ["melt and quench of 2 cells with the learned potential PET-MAD, 64 runs (168 atoms): 2,604 to 7,128 s each on 4 vCPUs (AMD EPYC, Intel Xeon).", "r²SCAN relaxation, 127 runs (168 atoms): 114 to 1,436 s each on 16 vCPUs (AMD EPYC, Intel Xeon).", "HSE06 single point, 4 runs (168 atoms): 409 to 771 s each on 16 vCPUs (AMD EPYC, Intel Xeon)."]}